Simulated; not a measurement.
{"formula": "RaZnOS", "space_group": "Cmcm", "property": "effective masses", "method": {"name": "r²SCAN without spin–orbit coupling or phonons, as the bare bands' conductivity masses, averaged over each edge's carriers at 300 K", "program": "The DFT code and BoltzTraP2 26.3.1", "known_error": "In our tests against HSE06 with spin–orbit coupling, r²SCAN's mean masses were 8% off for the electrons of 12 semiconductors and 13% off for the holes of nine, which were mostly too light."}, "notes": ["A carrier's mass is the harmonic mean over directions.", "The distance to the next band is the least at one k-point, among the states within 0.1 eV of the edge.", "Spin–orbit coupling on its heavy atoms can change the masses markedly.", "The remaining notes are on the crystal's structure and ground state.", "Nearly all the compounds of Ra from which the hull is built are copies of like elements' compounds, so a missing competing phase is likelier than usual.", "The gap in r²SCAN is typically 20 to 30% too narrow, by our tests."], "structure": {"cell": {"a": 4.01, "b": 13.212, "c": 6.261}, "sites": [["Ra", "4c", 0, 0.3897, 0.25], ["Zn", "4c", 0, 0.0927, 0.25], ["O", "4a", 0, 0, 0], ["S", "4c", 0, 0.6858, 0.25]], "relaxed_in": "r²SCAN", "starting_structure": "a calculated one, made by putting other elements into a structure from the Materials Project or the Crystallography Open Database, with its cell estimated from like compounds, by learned potentials and a fit to DFT's volumes"}, "values": {"electron_mass_mₑ": 0.24, "electron_masses_by_direction_mₑ": {"along a": 0.17, "along b": 0.25, "along c": 0.38}, "electron_density_of_states_mass_mₑ": 0.25, "effective_density_of_conduction_states_at_300_K_per_cm3": 3.1e+18, "conduction_bottom_at": "Γ", "distance_to_the_next_conduction_band_eV": 1.05, "hole_mass_mₑ": 0.81, "hole_masses_by_direction_mₑ": {"along c": 0.37, "along b": 1.6, "along a": 2.6}, "hole_density_of_states_mass_mₑ": 1.1, "effective_density_of_valence_states_at_300_K_per_cm3": 2.9e+19, "valence_top_at": "Γ", "distance_to_the_next_valence_band_eV": 0.28}, "ground_state": {"method": "r²SCAN", "program": "dft", "energy_above_hull_meV_per_atom": 0, "magnetic_order": "none"}, "run_times": {"this_property": ["r²SCAN single point with band energies, 3 runs (8 atoms, 72 k-points): from 19 s (bands at 70 k-points) to 30 s (bands at 139 k-points) on 4 vCPUs (Intel Xeon), summing to 73 s.", "r²SCAN single point with band energies, 3 runs (8 atoms, 72 k-points): from 5 s (bands at 208 k-points) to 11 s (bands at 320 k-points) on 16 vCPUs, summing to 24 s.", "BoltzTraP2, band interpolation and Boltzmann transport (8 atoms, 4 bands, 473 irreducible k-points): 20 s on 4 vCPUs (Intel Xeon).", "Together these used 13 vCPU-minutes."]}}